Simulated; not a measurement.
{"material": "amorphous SiO₂/largely crystalline HfO₂ with an oxide layer of 50% Be and 50% V, at 10.9×10¹⁴ cations/cm²", "family": "thinner and thicker dipole layers between amorphous silica and largely crystalline hafnia", "design": {"dopant": "V", "codopant": "Be", "share": 50, "cations": 12}, "added_cations_1e14_per_cm2": {"Be": 5.44, "V": 5.44}, "method": "Learned potentials made this structure. NEP89 quenched the two films, and PET-MAD relaxed them, and then, with every mass set to 25 u, melted the middle of the stack at 5000 K, held it at 3200 K for 4.5 ps, cooled it to 1400 K in 9 ps and then to 100 K, and relaxed it. r²SCAN at 500 eV (PAW, Γ point, dipole correction) then relaxed it for up to 12 steps, towards 0.12 eV/Å. Atoms tagged 0 stayed where the potentials put them, and those tagged 2 moved as one body. The undoped stacks' and crystalline oxides' values were calculated beforehand in the DFT code, with the same PAW files. A threshold shift is the vacuum step of a blank, which is the same stack with a layer of HfO₂, less this stack's. The blank's layer has as many cations as this one. What HSE06 adds to the blank is taken from a blank with eight. No cell was tested for whether bonds still join the silica to the hafnia.", "check_against_measurements": "At this dose the method failed its check. With La, Al and Y, mean shifts from the blank were 0.37 V off, where predicting no shift gives 0.29, though the three came out in the measured order. From the stack with no layer, which wasn't the check's zero, they were 0.20 V off. The measured values were interpolated or scaled from other doses, and the other elements and quantities are unchecked at this one. No measured shift was compared for Be. No measured shift was compared for V.", "limits": "There is no silicon channel, gate metal or fixed charge, and the layer was put at the interface by hand. The potentials have no explicit long-range electrostatics. PET-MAD's energies favour large dipoles more than r²SCAN's do, so it probably exaggerates differences between layers. The slab's free faces can set its gap. The melt's height is fixed by an assumed volume for each oxide, which the added thickness mostly repeats.", "note": "This is one small glass. Its step scatters from glass to glass by 0.6 to 1.2 V, depending on the layer, so only the mean of many is a prediction. A state's shares are as the DFT code divides it among the atoms, and another division would give other shares.", "zero_of_the_shifts": "The blank only adds HfO₂ to HfO₂, which should shift nothing, yet its vacuum step lies 0.41 ± 0.05 V from that of the stack with no layer, for an unknown cause. So the zero of these shifts is unsure by about that much, and those from the blank were mostly more negative than the measured ones. This layer's mean shift is negative from the blank and positive from the stack with no layer, so the calculation doesn't show which way it moves a threshold.", "threshold_shift_of_all_cells_V": {"mean": -0.042, "standard_error": 0.078, "cells": 124, "mean_from_the_stack_with_no_layer": 0.357}, "r2SCAN": {"vacuum_step_hafnia_less_silica_eV": -3.002, "slab_gap_eV": 1.26, "highest_filled_state_shares": {"Si": 0.04, "O": 0.94, "Hf": 0.0, "Be": 0.02, "V": 0.0}, "lowest_empty_state_shares": {"Si": 0.0, "O": 0.26, "Hf": 0.02, "Be": 0.0, "V": 0.72}, "threshold_shift_V": 1.205, "largest_force_left_eV_per_angstrom": 0.057, "dopants": {"Be": {"effective_coordination_number": 3.08, "oxygen_bond_angstrom": 1.581, "share_of_its_oxygens_on_Si": 0.32, "share_of_its_oxygens_on_Hf": 0.53}, "V": {"effective_coordination_number": 3.87, "oxygen_bond_angstrom": 1.722, "share_of_its_oxygens_on_Si": 0.04, "share_of_its_oxygens_on_Hf": 0.65}}, "Si_O_Si_bridges": 43, "oxygens_on_one_Si": 10, "O_O_bonds": 0}, "structure_from_the_learned_potentials": {"cell_angstrom": [10.5, 10.5, 31.0], "elements": "Si O Si O O O O Si Si Si O Si Si O O O O O Si O O O Si Si O O Si O O Si Si O Si O O O O O Si O O Si O O O O O Si Si O O O O Si Si O O O O O O Si Si O O O O Si O Si O O O Hf Hf O Hf Hf O Hf Hf O O O O O O O O O Hf Hf Hf O O O O O O O Hf Hf Hf Hf O O O O Hf O O O Hf O O Hf O O O O O Hf O O O O O Hf O O O O Hf O Hf Hf Hf Hf O O O O O Hf Be O O Be O O V O Be Be V O O O O O V O V Be O Be V O O O O O V O O O O", "tags": "111110010000110110011101010101100001001110000101001011000001110010111011222111211211211111222111121211121212111112122212112122121112111112111221111111111111111111111111111111111", "positions_angstrom": [[6.314, 6.996, 9.929], [8.067, 7.042, 13.561], [2.284, 4.906, 12.118], [2.346, 5.375, 16.365], [7.336, 0.356, 10.395], [4.228, 0.771, 6.427], [3.615, 0.023, 8.782], [0.23, 5.258, 10.128], [8.544, 1.323, 6.543], [1.654, 8.799, 7.047], [7.317, 7.693, 6.524], [6.32, 3.353, 6.579], [8.433, 3.553, 11.292], [7.353, 3.197, 10.189], [10.498, 6.438, 8.968], [6.65, 6.41, 11.414], [9.295, 4.798, 10.718], [3.289, 8.769, 6.878], [4.272, 9.977, 7.397], [6.618, 8.549, 9.941], [0.8, 0.885, 12.518], [4.014, 1.974, 15.004], [1.027, 1.058, 6.258], [5.875, 3.123, 9.575], [3.034, 5.487, 8.444], [4.812, 2.295, 10.375], [7.544, 6.204, 7.167], [6.681, 8.871, 12.449], [8.376, 9.32, 8.408], [4.474, 1.002, 13.793], [6.999, 2.764, 13.836], [3.107, 3.1, 7.553], [0.102, 6.146, 7.389], [7.594, 2.522, 5.995], [7.888, 10.376, 6.127], [9.48, 2.363, 11.529], [9.104, 5.886, 6.86], [1.35, 9.315, 8.589], [2.002, 1.737, 11.883], [9.872, 0.132, 10.28], [1.067, 5.75, 11.433], [2.081, 4.222, 8.089], [1.308, 1.248, 7.864], [0.946, 4.78, 7.081], [2.177, 1.953, 5.48], [1.868, 3.315, 12.142], [8.712, 1.345, 8.188], [6.38, 9.678, 11.054], [7.343, 9.203, 7.127], [6.665, 4.953, 6.587], [5.952, 1.6, 13.347], [1.139, 9.95, 6.0], [4.915, 10.208, 11.224], [4.068, 5.542, 9.678], [8.544, 0.18, 9.311], [5.803, 9.532, 7.519], [6.145, 2.661, 8.058], [0.892, 7.412, 6.739], [7.179, 6.339, 8.746], [7.6, 3.733, 12.693], [1.133, 4.031, 9.44], [9.829, 0.802, 11.787], [2.012, 0.276, 8.975], [4.918, 3.121, 5.742], [3.525, 5.09, 11.112], [10.025, 1.533, 5.898], [2.071, 1.136, 10.359], [6.642, 7.286, 12.794], [5.336, 4.624, 9.388], [3.613, 2.255, 6.253], [4.702, 7.013, 9.687], [3.595, 7.844, 15.955], [2.042, 9.626, 23.671], [9.048, 7.954, 24.801], [0.309, 5.518, 23.193], [0.55, 6.085, 21.168], [9.052, 2.606, 22.549], [6.376, 3.972, 16.894], [9.058, 4.528, 23.698], [3.151, 6.356, 18.037], [5.435, 7.562, 20.882], [7.299, 6.709, 24.929], [4.754, 10.227, 16.831], [7.416, 0.867, 22.266], [5.547, 1.562, 24.375], [8.136, 2.944, 16.898], [7.09, 6.143, 21.194], [5.201, 1.889, 20.686], [5.494, 9.642, 19.503], [6.322, 3.729, 14.958], [3.79, 0.227, 24.208], [7.291, 0.226, 24.22], [5.546, 7.963, 24.794], [3.985, 8.831, 21.414], [3.842, 3.627, 22.107], [8.693, 0.152, 20.011], [5.138, 5.726, 16.649], [3.801, 9.149, 25.511], [7.388, 8.635, 21.144], [9.049, 1.558, 24.391], [0.149, 0.157, 20.597], [3.968, 6.211, 14.928], [3.59, 1.542, 16.861], [3.809, 5.521, 23.191], [3.737, 6.339, 21.316], [2.048, 1.562, 24.373], [5.507, 4.477, 20.111], [2.038, 7.056, 22.994], [8.887, 1.808, 18.516], [1.985, 2.755, 20.584], [6.555, 8.195, 17.394], [10.47, 3.427, 18.231], [2.089, 2.685, 22.651], [5.559, 4.535, 23.688], [3.424, 1.312, 18.92], [0.288, 0.224, 24.218], [5.54, 7.055, 22.989], [3.799, 6.707, 24.932], [5.42, 6.829, 13.767], [0.294, 9.144, 25.52], [9.846, 1.105, 16.381], [3.979, 0.184, 20.506], [7.288, 9.147, 25.52], [0.166, 8.818, 17.115], [2.058, 4.532, 23.69], [0.299, 6.704, 24.938], [7.324, 3.555, 22.113], [7.314, 5.519, 23.191], [0.293, 3.67, 22.208], [3.625, 1.06, 22.384], [10.487, 8.685, 21.098], [5.548, 9.627, 23.659], [3.881, 3.229, 19.713], [9.693, 2.4, 20.429], [0.451, 4.157, 20.055], [8.984, 7.25, 20.893], [5.576, 2.615, 22.563], [2.045, 7.958, 24.8], [2.557, 4.72, 19.061], [2.127, 7.577, 19.115], [0.308, 1.1, 22.382], [9.052, 7.051, 22.993], [9.042, 9.622, 23.674], [2.082, 7.9, 21.057], [4.162, 9.255, 15.584], [8.971, 7.582, 18.891], [8.855, 6.973, 16.216], [4.382, 1.058, 11.035], [2.049, 10.004, 20.509], [2.017, 2.808, 16.812], [6.131, 9.745, 17.857], [7.348, 0.407, 17.805], [5.963, 6.703, 17.75], [9.12, 2.493, 15.721], [7.2, 4.669, 19.792], [3.484, 1.314, 12.475], [0.318, 5.888, 17.802], [2.049, 0.163, 16.437], [4.925, 6.925, 18.949], [4.814, 3.045, 17.712], [8.887, 8.082, 14.714], [10.399, 8.306, 14.295], [9.886, 7.26, 17.525], [7.693, 10.186, 21.094], [7.084, 5.49, 18.222], [8.379, 0.334, 14.128], [0.501, 0.028, 17.023], [7.447, 3.083, 19.276], [0.351, 0.678, 18.621], [8.858, 0.034, 12.758], [2.727, 5.447, 13.565], [8.145, 9.588, 15.038], [0.978, 4.125, 16.782], [8.246, 1.907, 14.51], [8.996, 5.084, 20.245], [10.367, 3.728, 15.623], [4.353, 9.987, 14.273]]}, "structure_after_r2SCAN": {"cell_angstrom": [10.5, 10.5, 31.0], "elements": "Si O Si O O O O Si Si Si O Si Si O O O O O Si O O O Si Si O O Si O O Si Si O Si O O O O O Si O O Si O O O O O Si Si O O O O Si Si O O O O O O Si Si O O O O Si O Si O O O Hf Hf O Hf Hf O Hf Hf O O O O O O O O O Hf Hf Hf O O O O O O O Hf Hf Hf Hf O O O O Hf O O O Hf O O Hf O O O O O Hf O O O O O Hf O O O O Hf O Hf Hf Hf Hf O O O O O Hf Be O O Be O O V O Be Be V O O O O O V O V Be O Be V O O O O O V O O O O", "tags": "111110010000110110011101010101100001001110000101001011000001110010111011222111211211211111222111121211121212111112122212112122121112111112111221111111111111111111111111111111111", "positions_angstrom": [[6.307, 7.001, 9.916], [7.99, 7.031, 13.617], [2.272, 4.925, 12.107], [2.328, 5.472, 16.34], [7.336, 0.359, 10.399], [4.228, 0.771, 6.427], [3.615, 0.023, 8.782], [0.221, 5.261, 10.119], [8.544, 1.323, 6.543], [1.654, 8.799, 7.047], [7.317, 7.693, 6.524], [6.32, 3.353, 6.579], [8.423, 3.564, 11.284], [7.329, 3.173, 10.215], [10.498, 6.438, 8.968], [6.614, 6.427, 11.423], [9.279, 4.799, 10.697], [3.289, 8.769, 6.878], [4.272, 9.977, 7.397], [6.624, 8.549, 9.952], [0.805, 0.911, 12.52], [3.996, 2.042, 14.989], [1.027, 1.058, 6.258], [5.863, 3.119, 9.569], [3.034, 5.487, 8.444], [4.791, 2.286, 10.356], [7.544, 6.204, 7.167], [6.693, 8.898, 12.456], [8.376, 9.32, 8.408], [4.464, 1.044, 13.788], [6.991, 2.804, 13.826], [3.107, 3.1, 7.553], [0.102, 6.146, 7.389], [7.594, 2.522, 5.995], [7.888, 10.376, 6.127], [9.471, 2.38, 11.546], [9.104, 5.886, 6.86], [1.35, 9.315, 8.589], [2.007, 1.754, 11.875], [9.866, 0.143, 10.292], [1.032, 5.748, 11.448], [2.081, 4.222, 8.089], [1.308, 1.248, 7.864], [0.946, 4.78, 7.081], [2.177, 1.953, 5.48], [1.884, 3.33, 12.152], [8.712, 1.345, 8.188], [6.377, 9.687, 11.044], [7.343, 9.203, 7.127], [6.665, 4.953, 6.587], [5.951, 1.626, 13.365], [1.139, 9.95, 6.0], [4.907, 10.202, 11.224], [4.065, 5.554, 9.671], [8.544, 0.18, 9.311], [5.803, 9.532, 7.519], [6.145, 2.661, 8.058], [0.892, 7.412, 6.739], [7.179, 6.339, 8.746], [7.602, 3.771, 12.694], [1.138, 4.037, 9.452], [9.833, 0.821, 11.789], [2.012, 0.276, 8.975], [4.918, 3.121, 5.742], [3.511, 5.129, 11.112], [10.025, 1.533, 5.898], [2.099, 1.137, 10.365], [6.606, 7.316, 12.785], [5.337, 4.629, 9.418], [3.613, 2.255, 6.253], [4.698, 7.024, 9.674], [3.552, 7.917, 16.032], [2.037, 9.777, 23.668], [9.043, 8.105, 24.798], [0.304, 5.669, 23.19], [0.557, 6.235, 21.167], [9.051, 2.754, 22.536], [6.375, 4.091, 16.864], [9.052, 4.679, 23.695], [3.126, 6.549, 17.981], [5.404, 7.685, 20.867], [7.294, 6.86, 24.926], [4.734, 10.32, 16.864], [7.405, 1.001, 22.262], [5.541, 1.713, 24.372], [8.139, 3.051, 16.896], [7.077, 6.281, 21.186], [5.18, 2.044, 20.684], [5.499, 9.772, 19.501], [6.307, 3.772, 14.95], [3.784, 0.378, 24.205], [7.285, 0.377, 24.216], [5.54, 8.114, 24.791], [3.979, 8.974, 21.409], [3.831, 3.777, 22.134], [8.683, 0.293, 20.022], [5.147, 5.829, 16.618], [3.796, 9.3, 25.508], [7.384, 8.776, 21.147], [9.044, 1.709, 24.388], [0.144, 0.308, 20.594], [3.92, 6.295, 14.908], [3.588, 1.664, 16.848], [3.804, 5.672, 23.188], [3.737, 6.473, 21.316], [2.042, 1.713, 24.37], [5.509, 4.611, 20.133], [2.032, 7.206, 22.991], [8.876, 1.94, 18.519], [1.985, 2.914, 20.583], [6.556, 8.302, 17.398], [10.462, 3.568, 18.239], [2.083, 2.835, 22.65], [5.554, 4.686, 23.685], [3.412, 1.457, 18.922], [0.283, 0.375, 24.215], [5.534, 7.206, 22.986], [3.793, 6.858, 24.929], [5.356, 6.915, 13.756], [0.289, 9.295, 25.516], [9.857, 1.21, 16.349], [3.975, 0.333, 20.496], [7.283, 9.298, 25.517], [0.156, 8.937, 17.089], [2.053, 4.683, 23.687], [0.294, 6.854, 24.935], [7.318, 3.695, 22.126], [7.308, 5.67, 23.188], [0.288, 3.822, 22.215], [3.624, 1.203, 22.382], [10.484, 8.837, 21.114], [5.542, 9.778, 23.656], [3.87, 3.386, 19.675], [9.705, 2.54, 20.43], [0.454, 4.307, 20.052], [8.974, 7.41, 20.886], [5.563, 2.763, 22.558], [2.039, 8.109, 24.797], [2.568, 4.88, 19.03], [2.144, 7.747, 19.125], [0.302, 1.249, 22.384], [9.046, 7.202, 22.99], [9.037, 9.773, 23.671], [2.063, 8.068, 21.056], [4.122, 9.332, 15.638], [8.995, 7.718, 18.89], [8.824, 7.043, 16.244], [4.349, 1.034, 10.975], [2.043, 10.166, 20.529], [2.016, 2.918, 16.84], [6.134, 9.854, 17.857], [7.348, 0.525, 17.808], [5.948, 6.805, 17.734], [9.108, 2.582, 15.716], [7.197, 4.81, 19.793], [3.482, 1.326, 12.48], [0.357, 6.03, 17.79], [2.06, 0.259, 16.448], [4.903, 7.046, 18.921], [4.823, 3.161, 17.692], [8.839, 8.12, 14.7], [10.36, 8.271, 14.29], [9.881, 7.379, 17.502], [7.675, 10.33, 21.089], [7.079, 5.614, 18.222], [8.387, 0.393, 14.148], [0.501, 0.143, 17.007], [7.455, 3.222, 19.28], [0.335, 0.786, 18.609], [8.883, 0.066, 12.796], [2.719, 5.478, 13.56], [8.146, 9.642, 15.057], [0.978, 4.246, 16.784], [8.235, 1.967, 14.53], [8.989, 5.231, 20.272], [10.367, 3.842, 15.632], [4.334, 10.045, 14.325]]}, "run_times": ["melt and quench of 2 cells with the learned potential PET-MAD, 64 runs (177 atoms): 2,160 to 5,797 s each on 4 vCPUs (AMD EPYC, Intel Xeon).", "r²SCAN relaxation, 128 runs (177 atoms): 133 to 955 s each on 16 vCPUs (AMD EPYC, Intel Xeon).", "HSE06 single point, 4 runs (177 atoms): 702 to 1,275 s each on 16 vCPUs (AMD EPYC, Intel Xeon)."]}